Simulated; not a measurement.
{"formula": "YAuIn", "space_group": "P-62m", "property": "orbital make-up of the electronic states", "method": {"name": "r²SCAN, with Löwdin's projections of the states", "program": "our DFT code", "known_error": "In our tests on 61 crystals, our DFT code and VASP agreed within 0.05 eV on a centre and 1 point on a share nine times in ten, but another choice of orbitals often changes a share by 10 to 60% of itself, and typically moves a centre by 0.1 eV, or by 0.3 for an early metal's d and 0.7 for a metal's p."}, "notes": ["Our DFT code projects the states on free atoms' orbitals, made orthogonal by Löwdin's method, and our own script averages over energy, so counts and shares are approximate.", "A shell's centre is the mean energy of the middle 80% of its filled states, over all its element's atoms, and its marks are the means around their 10% and 90% points. Its count includes its share of the bonds, so a formally empty shell has one too.", "Energies are from the Fermi level, and states are counted down to −12 eV, or −17 for Y 4d, In 5s and In 5p. A shell may have gaps between its marks, so its centre is a mean and needn't be a level. Weight in a distant band can pull a mark far out, and the centre too.", "Densities of states are of both spins, and are converged to about 5%, except beside narrow peaks and in dips. Those at the Fermi level are averaged over about 0.1 eV, so beside a steep edge they take in its tail.", "The rest of the states lies in shells that aren't named, such as most elements' outer s, or in no orbital, as between the atoms. Most metals' empty p shells aren't projected on, so their neighbours' counts and shares take in part of that weight.", "The d shell of Y is wide enough to take in part of the neighbours' states, so its weight in the filled states and at the Fermi level can be too high.", "These states are calculated without spin–orbit coupling, which would split Au 5d and In 5p."], "caution": "The crystal's structure or ground state is in some doubt; see the notes after the results.", "values": {"filled_shells": {"Y 4d": {"electrons_per_atom": 2.1, "centre_eV": -2.52, "lower_mark_eV": -6.2, "upper_mark_eV": -0.4}, "Au 5d": {"electrons_per_atom": 9.5, "centre_eV": -5.26, "lower_mark_eV": -5.9, "upper_mark_eV": -4.4}, "In 5s": {"electrons_per_atom": 1.2, "centre_eV": -6.04, "lower_mark_eV": -8.4, "upper_mark_eV": -2.3}, "In 5p": {"electrons_per_atom": 2.4, "centre_eV": -2.78, "lower_mark_eV": -6.4, "upper_mark_eV": -0.6}}, "states_at_the_fermi_level_per_eV_per_atom": 0.34, "mean_states_per_eV_per_atom_in_ranges_from_the_fermi_level": {"−1.5 to 0 eV": 0.52, "−0.3 to 0 eV": 0.38, "0 to 0.3 eV": 0.27, "0 to 1.5 eV": 0.53}, "shares_at_the_fermi_level_percent": {"Y 4d": 51, "In 5p": 26, "Au 5d": 5, "In 5s": 2, "the rest": 15}, "states_at_the_fermi_level_per_eV_per_atom_of_its_element": {"Y 4d": 0.51, "Au 5d": 0.053, "In 5s": 0.023, "In 5p": 0.27}}, "structure": {"cell": {"a": 7.756, "c": 3.935}, "sites": [["Y", "3f", 0.4034, 0, 0], ["Au", "1a", 0, 0, 0], ["Au", "2d", "1/3", "2/3", 0.5], ["In", "3g", 0.7378, 0, 0.5]], "relaxed_in": "r²SCAN", "starting_structure": "a measured one from the Crystallography Open Database"}, "ground_state": {"method": "r²SCAN", "program": "our DFT code", "energy_above_hull_meV_per_atom": 0, "magnetic_order": "none"}, "notes_on_the_results": {"notes": ["Within 1.5 eV of the Fermi level the density of states, per eV and atom and averaged over about 0.1 eV, is highest (0.77) at +0.95 eV. Within 1.5 eV of the Fermi level it is lowest (0.23) at +0.30 eV.", "The remaining notes are on the crystal's structure and ground state.", "Learned potentials relaxed some other structures of this formula and put them higher, and DFT didn't calculate them, so one may still be lower."]}, "run_times": {"this_property": ["Our DFT code, r²SCAN single point with density of states (9 atoms, 324 k-points, 1,700-point k-mesh for the density of states): 47 s on 16 vCPUs (AMD EPYC)."]}}